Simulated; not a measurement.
{"subject": "Diffusion of one Ni adatom at an A step (with a square microfacet) of Au(111)", "series": ["Adatoms at an A step (with a square microfacet) of Au(111), in which the adatom changes", "Ni adatoms at an A step (with a square microfacet) of metals' close-packed faces, in which the substrate's metal changes"], "substrate": "The cell has Au₈₀ and one adatom, in 11.60 × 11.96 Å at 90°, and is 24.9 Å high. It was cut from the fcc crystal (a = 4.101 Å in r²SCAN+rVV10), with close-packed rows along x, and its lowest 40 atoms are held. The slab is the vicinal (3 2 2) face, whose straight steps have no kinks and lie only four or five rows apart. The clean slab was relaxed in each semilocal method, also from one random shake, which found nothing lower by over 0.02 eV. No other reconstruction was tried, whatever the real face does.", "method": {"r²SCAN+rVV10": "Plane-wave PAW in the DFT code, with a cutoff of 510 eV (the middle of a smooth one), 3 × 3 k-points centred on Γ, Gaussian smearing of 0.15 eV extrapolated to zero, and a dipole correction. Spin is collinear, with a free moment. Each site and saddle is converged to 0.03 eV/Å on DFT's own forces, and each saddle's DFT curvature along its path is negative or nearly zero, unless a doubt says otherwise. Forces had an SCF tolerance of 1e-6 eV an atom, which is looser than the default. Each energy had the default, and the program's search for lower electronic states.", "PBEsol": "Converged in the same way at its own lattice constant (-0.4%), with a cutoff of 420 eV. r²SCAN+rVV10's points didn't give its barriers, so it had a search of its own, from those paths.", "RPBE": "Converged in the same way at its own lattice constant (+2.4%), with a cutoff of 420 eV. Its points began at r²SCAN+rVV10's, and it had no search of its own for other sites or paths.", "search": "The learned potential PET-OMat-S v1.0.0 and then PET-MAD-S v1.6.0, corrected to this case's 49 r²SCAN+rVV10 points, proposed the structures. From 18 unlike places it found 7 sites and traced 7 paths between sites, and 3 exchanges with one surface atom, of which DFT followed the lowest if it came within about 0.6 eV of the hops. Every energy here is DFT's, but which sites a saddle joins, and the stability of each point in other directions, rest on that corrected potential.", "left_out": "The energies have no zero-point or thermal part, and no spin–orbit coupling. The cell is neutral, and the surface has no defects but those named."}, "known_errors": ["Against 5 measured barriers along steps, r²SCAN+rVV10's median error is 35% (0.27 eV), and against 10 measured Ehrlich–Schwoebel barriers it is 0.15 eV (120% of their mean size), with 0.68 eV the worst. PBEsol's are 39% and 136%, and RPBE's 30% and 98%. Always guessing the median measured value would err by 18% and 0.05 eV (44%), so both miss our marks. It was noticed afterwards that one measured descent probably counts from a trap at the step's brink. Counted so, r²SCAN+rVV10's median error falls to 0.10 eV (85%), which still misses. Real steps have kinks, at which descent can be easier. On flat faces, mostly of metals, r²SCAN+rVV10's barriers have a median error of 26% against 87 measurements, which misses our mark of 20%.", "Against 26 measured adsorption energies of metal atoms, nearly all on metals, r²SCAN+rVV10's median error is 26% (0.53 eV; always guessing the measured median gives 15%), and it binds too strongly in 21. That misses our mark of 10%.", "A harder search from other starts, begun on another potential, was made for 7 random cases of this sort (1 slower one had not ended, and may do worse). It changed none of 27 barriers by over 0.03 eV, and 1 more had a value in only one of the searches. Rearranged structures are only met by chance, and it met one over 0.1 eV below the usual search's lowest in none of those cases.", "In 4 random cases at steps, one more layer with a finer k-mesh and more vacuum changed barriers by a mean of 0.02 eV (4% of their mean size) and at most 0.05 eV, and adsorption energies by a mean of 0.01 eV (1% or less of their mean size) and at most 0.01 eV. It changed one case's Ehrlich–Schwoebel barriers by more, from +0.09 to -0.06 eV by a hop, and from -0.07 to -0.16 by exchange. Wider terraces weren't tried. "], "meanings": "An adsorption energy is from the clean slab and the free atom, and is negative where the atom binds. The terrace's hop runs along the step, between the first and second rows behind the edge's own. A barrier for descending counts from the lowest site at the brink, or from the terrace's if the brink has none. An Ehrlich–Schwoebel barrier is the descent's saddle less that of the terrace's hop. In an exchange the adatom takes the place of an atom of the edge, and pushes it out to the step's foot. Exchange on the terrace and along the foot isn't covered, though on some (100) faces it is the terrace's easier move.", "energies_eV": {"barrier for hopping on the terrace": {"r²SCAN+rVV10": 0.155, "PBEsol": 0.163, "RPBE": 0.163}, "barrier for hopping along the step's foot": {"r²SCAN+rVV10": 0.619, "PBEsol": 0.764, "RPBE": 0.62}, "barrier for descending by a hop": {"r²SCAN+rVV10": 0.397, "PBEsol": 0.62, "RPBE": 0.444}, "Ehrlich–Schwoebel barrier, by a hop": {"r²SCAN+rVV10": 0.194, "PBEsol": 0.373, "RPBE": 0.239}, "barrier for descending by exchange": {"r²SCAN+rVV10": 0.065, "PBEsol": 0.137, "RPBE": 0.035}, "Ehrlich–Schwoebel barrier, by exchange": {"r²SCAN+rVV10": -0.138, "PBEsol": -0.11, "RPBE": -0.169}, "energy at the step's foot, from the terrace": {"r²SCAN+rVV10": -0.868, "PBEsol": -0.96, "RPBE": -0.706}, "adsorption energy at the step's foot": {"r²SCAN+rVV10": -3.859, "PBEsol": -4.407, "RPBE": -3.149}}, "agreement_between_methods": ["The barrier for hopping along the step's foot spans 0.145 eV among these 3 methods, or 22% of their mean size.", "The adsorption energy at the step's foot spans 1.258 eV among these 3 methods, or 33% of their mean size.", "Of descent by a hop and descent by exchange, descent by exchange is lower in r²SCAN+rVV10, PBEsol and RPBE.", "They agree on the sign of each energy that more than one of them gives."], "rates_per_second": {"about": "At 25, 100, 250 and 400 °C, for crossing one copy of that saddle from the site that its barrier counts from, by transition-state theory with no tunnelling or recrossing. Every method takes r²SCAN+rVV10's prefactors, which treat the adatom alone, on a held slab, as a quantum harmonic oscillator. The prefactors haven't been checked against measurements, and an error of 0.1 eV in a barrier changes a rate 49-fold at 25 °C and 5.6-fold at 400 °C.", "hopping on the terrace": {"prefactor": "1.8e12, 1.8e12, 1.8e12, 1.8e12 (from vibrations of 1.8, 4.6 and 6.0 THz at the site, and 4.8 and 5.8 THz across the saddle)", "note": "The barrier is under 3 kT from 400 °C in r²SCAN+rVV10, PBEsol and RPBE. The motion is then no longer by separate hops, and the rate is only a scale.", "r²SCAN+rVV10": "4.2e9, 1.4e10, 5.6e10, 1.2e11", "PBEsol": "3.1e9, 1.1e10, 4.7e10, 1.1e11", "RPBE": "3.1e9, 1.1e10, 4.7e10, 1.1e11", "fastest_over_slowest": "1.4, 1.3, 1.2, 1.1"}, "hopping along the step's foot": {"prefactor": "5.1e12, 5.0e12, 5.0e12, 5.0e12 (from vibrations of 4.2, 4.8 and 5.2 THz at the site, and 3.5 and 6.1 THz across the saddle)", "r²SCAN+rVV10": "1.7e2, 2.2e4, 5.4e6, 1.2e8", "PBEsol": "6.2e-1, 2.4e2, 2.2e5, 9.5e6", "RPBE": "1.7e2, 2.1e4, 5.3e6, 1.1e8", "fastest_over_slowest": "2.8e2, 91, 25, 12"}, "descending by a hop": {"prefactor": "3.4e12, 3.3e12, 3.3e12, 3.3e12 (from vibrations of 3.9, 4.0 and 5.9 THz at the site, and 4.8 and 5.9 THz across the saddle)", "r²SCAN+rVV10": "6.5e5, 1.5e7, 5.0e8, 3.5e9", "PBEsol": "1.1e2, 1.4e4, 3.6e6, 7.6e7", "RPBE": "1.0e5, 3.4e6, 1.8e8, 1.6e9", "fastest_over_slowest": "5.9e3, 1.0e3, 1.4e2, 47"}, "descending by exchange": {"prefactor": "1.8e12, 1.8e12, 1.8e12, 1.8e12 (assumed to be that for hopping on the terrace, so these rates may be tenfold off or more)", "note": "The barrier is under 3 kT from 25 °C in r²SCAN+rVV10 and RPBE, and from 400 °C in PBEsol. The motion is then no longer by separate hops, and the rate is only a scale.", "r²SCAN+rVV10": "1.4e11, 2.3e11, 4.1e11, 5.7e11", "PBEsol": "8.5e9, 2.5e10, 8.4e10, 1.7e11", "RPBE": "4.5e11, 5.9e11, 8.1e11, 9.6e11", "fastest_over_slowest": "53, 24, 9.6, 5.8"}}, "sites_and_saddles_in_r²SCAN+rVV10": {"terrace site": {"nearest_neighbours_A": "2 Au at 2.45, 1 Au at 2.67, 1 Au at 2.87", "distance_beyond_the_edge's_row_A": -4.71, "height_over_the_edge's_row_A": 1.9, "most_displaced_atom_of_the_slab": "Au, by 0.23 Å", "adatom's_Bader_charge_e": 0.43, "adatom's_Hirshfeld_moment_muB": 1.12, "cell's_moment_muB": 1.06, "change_in_the_work_function_eV": -0.34, "atoms_around_the_adatom_A": "Ni 0.00 0.00 0.00; Au -1.61 -0.25 -1.83; Au 1.62 -0.25 -1.83; Au 0.00 -2.46 -1.04; Au 0.00 2.08 -1.99; Au 2.94 -2.62 -1.22; Au -2.94 -2.62 -1.22"}, "saddle on the terrace": {"energy_over_the_terrace_site_eV": 0.155, "nearest_neighbours_A": "1 Au at 2.44, 1 Au at 2.45, 1 Au at 2.70", "distance_beyond_the_edge's_row_A": -3.46, "height_over_the_edge's_row_A": 1.87, "most_displaced_atom_of_the_slab": "Au, by 0.34 Å", "adatom's_Bader_charge_e": 0.43, "adatom's_Hirshfeld_moment_muB": 1.15, "cell's_moment_muB": 1.15, "change_in_the_work_function_eV": -0.36, "adatom's_rough_share_of_the_motion_along_the_path": 0.76, "atoms_around_the_adatom_A": "Ni 0.00 0.00 0.00; Au 0.72 1.07 -2.07; Au -0.98 -1.67 -1.50; Au 1.97 -1.33 -1.28; Au -2.18 0.88 -1.82; Au 0.65 -3.88 -1.13; Au 3.57 0.96 -1.96; Au -0.82 3.34 -2.39; Au 0.61 -1.29 -3.94"}, "site at the brink": {"energy_over_the_terrace_site_eV": -0.048, "nearest_neighbours_A": "2 Au at 2.47, 1 Au at 2.48", "distance_beyond_the_edge's_row_A": -1.41, "height_over_the_edge's_row_A": 1.88, "most_displaced_atom_of_the_slab": "Au, by 0.19 Å", "adatom's_Bader_charge_e": 0.41, "adatom's_Hirshfeld_moment_muB": 1.12, "cell's_moment_muB": 1.02, "change_in_the_work_function_eV": -0.4, "atoms_around_the_adatom_A": "Ni 0.00 0.00 0.00; Au 0.00 -1.94 -1.53; Au 1.52 0.65 -1.84; Au -1.53 0.65 -1.84; Au 2.90 -1.79 -1.54; Au -2.91 -1.79 -1.54; Au 0.00 2.96 -2.36"}, "saddle of the descent by a hop": {"energy_over_the_terrace_site_eV": 0.349, "nearest_neighbours_A": "2 Au at 2.44", "distance_beyond_the_edge's_row_A": 1.1, "height_over_the_edge's_row_A": 1.58, "most_displaced_atom_of_the_slab": "Au, by 0.17 Å", "adatom's_Bader_charge_e": 0.37, "adatom's_Hirshfeld_moment_muB": 1.29, "cell's_moment_muB": 1.3, "change_in_the_work_function_eV": -0.42, "adatom's_rough_share_of_the_motion_along_the_path": 0.96, "atoms_around_the_adatom_A": "Ni 0.00 0.00 0.00; Au 1.59 0.69 -1.71; Au -1.59 0.69 -1.71; Au 0.00 3.07 -2.09; Au 1.44 -1.70 -3.39; Au -1.45 -1.70 -3.39; Au 0.00 0.72 -4.10"}, "saddle of the descent by exchange": {"energy_over_the_terrace_site_eV": 0.017, "nearest_neighbours_A": "1 Au at 2.41, 1 Au at 2.44, 1 Au at 2.61, 1 Au at 2.75", "distance_beyond_the_edge's_row_A": -0.73, "height_over_the_edge's_row_A": 1.47, "most_displaced_atom_of_the_slab": "Au, by 0.86 Å", "adatom's_Bader_charge_e": 0.4, "adatom's_Hirshfeld_moment_muB": 1.08, "cell's_moment_muB": 1.03, "change_in_the_work_function_eV": -0.22, "adatom's_rough_share_of_the_motion_along_the_path": 0.31, "atoms_around_the_adatom_A": "Ni 0.00 0.00 0.00; Au 1.17 -1.71 -1.23; Au -0.88 1.55 -1.66; Au -2.12 -0.94 -1.20; Au 2.00 1.18 -1.48; Au -0.68 -1.09 -3.57; Au 3.80 -1.07 -1.23"}, "site at the step's foot": {"energy_over_the_terrace_site_eV": -0.868, "nearest_neighbours_A": "1 Au at 2.50, 1 Au at 2.51, 2 Au at 2.60, 1 Au at 2.78", "distance_beyond_the_edge's_row_A": 2.22, "height_over_the_edge's_row_A": -0.29, "most_displaced_atom_of_the_slab": "Au, by 0.22 Å", "adatom's_Bader_charge_e": 0.44, "adatom's_Hirshfeld_moment_muB": 1.05, "cell's_moment_muB": 1.02, "change_in_the_work_function_eV": -0.1, "atoms_around_the_adatom_A": "Ni 0.00 0.00 0.00; Au -1.58 -0.24 -1.93; Au 1.60 -0.25 -1.91; Au -1.45 2.15 -0.08; Au 1.47 2.14 -0.09; Au 0.01 -2.51 -1.20; Au 0.01 2.17 -2.52; Au -2.91 -2.66 -1.38; Au 2.93 -2.66 -1.38"}, "saddle along the step's foot": {"energy_over_the_terrace_site_eV": -0.248, "nearest_neighbours_A": "1 Au at 2.42, 1 Au at 2.67, 1 Au at 2.68, 1 Au at 2.70", "distance_beyond_the_edge's_row_A": 3.06, "height_over_the_edge's_row_A": -0.27, "most_displaced_atom_of_the_slab": "Au, by 0.39 Å", "adatom's_Bader_charge_e": 0.46, "adatom's_Hirshfeld_moment_muB": 1.12, "cell's_moment_muB": 1.1, "change_in_the_work_function_eV": -0.18, "adatom's_rough_share_of_the_motion_along_the_path": 0.83, "atoms_around_the_adatom_A": "Ni 0.00 0.00 0.00; Au 0.07 0.59 -2.34; Au -1.38 -1.83 -1.38; Au 0.05 2.66 -0.27; Au 1.47 -1.81 -1.37; Au -2.85 0.52 -1.92; Au 2.97 0.53 -1.93; Au -2.83 2.89 -0.31; Au 2.94 2.90 -0.31"}}, "clean_surface": {"work_function_eV": {"r²SCAN+rVV10": 5.18, "PBEsol": 5.22, "RPBE": 4.96}}, "free_atom": {"moment_muB": {"r²SCAN+rVV10": 2.0, "PBEsol": 2.0, "RPBE": 2.0}}, "run_times": ["r²SCAN+rVV10 relaxation of a bulk metal in the DFT code (1 atoms): 8 s on 8 vCPUs (AMD EPYC).", "r²SCAN+rVV10 relaxation of a clean slab (80 atoms): 955 s on 16 vCPUs (Intel Xeon).", "search for sites and paths on the learned potential PET-OMat-S v1.0.0 (81 atoms): 305 s on 8 vCPUs (Intel Xeon).", "r²SCAN+rVV10 single points that steer the search in the DFT code, 14 runs (81 atoms): 23 to 51 s each on one H100.", "search for sites and paths on the learned potential PET-MAD-S v1.6.0, corrected to the DFT points so far, 8 runs (81 atoms): 263 to 820 s each on 8 vCPUs (AMD EPYC, Intel Xeon).", "r²SCAN+rVV10 points that settle a minimum, and its search for lower states, in the DFT code, 4 runs (81 atoms): 65 to 108 s each on one H100.", "r²SCAN+rVV10 points that settle a saddle, and its search for lower states, in the DFT code, 5 runs (81 atoms): 89 to 481 s each on one H100.", "r²SCAN+rVV10 single point of a clean slab, with the search for lower states, in the DFT code (80 atoms): 823 s on 16 vCPUs (AMD EPYC).", "r²SCAN+rVV10 states of a free atom in the DFT code (1 atoms): 150 s on 8 vCPUs (AMD EPYC).", "r²SCAN+rVV10 single points for the adatom's vibrations in the DFT code, 6 runs (81 atoms): 65 to 176 s each on one H100.", "PBEsol relaxation of a bulk metal in the DFT code (1 atoms): 7 s on 8 vCPUs (AMD EPYC).", "PBEsol relaxation of a clean slab, 2 runs (80 atoms): 139 to 552 s each on 16 vCPUs (Intel Xeon).", "PBEsol single point of a clean slab, with the search for lower states, in the DFT code (80 atoms): 407 s on 16 vCPUs (AMD EPYC).", "PBEsol states of a free atom in the DFT code (1 atoms): 58 s on 8 vCPUs (AMD EPYC).", "PBEsol points that settle a minimum, and its search for lower states, in the DFT code, 4 runs (81 atoms): 32 to 88 s each on one H100.", "PBEsol points that settle a saddle, and its search for lower states, in the DFT code, 5 runs (81 atoms): 40 to 124 s each on one H100.", "PBEsol single points that steer the search in the DFT code, 2 runs (81 atoms): 16 to 20 s each on one H100.", "RPBE relaxation of a bulk metal in the DFT code (1 atoms): 7 s on 8 vCPUs (AMD EPYC).", "RPBE relaxation of a clean slab, 2 runs (80 atoms): 68 to 495 s each on 16 vCPUs (AMD EPYC, Intel Xeon).", "RPBE single point of a clean slab, with the search for lower states, in the DFT code (80 atoms): 672 s on 16 vCPUs (Intel Xeon).", "RPBE states of a free atom in the DFT code (1 atoms): 18 s on 8 vCPUs (AMD EPYC).", "RPBE points that settle a minimum, and its search for lower states, in the DFT code, 3 runs (81 atoms): 51 to 60 s each on one H100.", "RPBE points that settle a saddle, and its search for lower states, in the DFT code, 5 runs (81 atoms): 47 to 69 s each on one H100."]}